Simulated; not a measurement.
{"formula": "CuSe2Br", "space_group": "P2_1/c", "property": "lattice thermal conductivity", "of": {"temperature_K": 300}, "method": {"name": "the phonons' Boltzmann equation with three-phonon, four-phonon and isotope scattering, and wave-like tunnelling between branches, on forces from r²SCAN+rVV10", "program": "The DFT code, phono3py 4.13 and FourPhonon 1.3, with our own scripts for the force constants", "known_error": "In our test of r²SCAN+rVV10 near 300 K on 14 crystals of layers or chains, and none of molecules, it was typically a factor of 1.4 from the measured value, and mostly too high."}, "notes": ["The crystal is taken as perfectly ordered, and any mixing of its elements on one kind of site, as in a solid solution, would usually lower the conductivity, and greatly if their masses differ widely.", "The conductivity is a mean over directions, for the perfect lattice as it is at 0 K, whether or not that survives to this temperature.", "The force constants were fitted to the forces in 86 randomly displaced supercells, with Born charges found by perturbation theory with r²SCAN.", "Across weak bonds the value is the least sure: in three layered crystals, other random supercells moved it by 11 to 24%, and the ratio of the best direction to the worst by up to 37%.", "The strongest bonds set the cubic forces' share, which says little of a loosely held atom.", "The carriers' medians are weighted by the heat that each mode carries, and that of the free path needn't be the product of the other two. These medians follow whichever modes still carry the heat, so more scattering can raise them.", "The carriers' speed along a direction is only its part that way, and the figures that name no direction are of the mean.", "Branches are counted from the lowest at each wavevector.", "The phonons' mesh has 455 wavevectors, and a listed mode's share of the heat is that of all its equivalent wavevectors together. The modes nearest Γ also stand for the longer waves that the mesh misses, so their shares, and those of the lowest frequencies, depend on the mesh.", "Tunnelling between branches is in the conductivity, and is left out of the shares of the heat and of the medians.", "An element's sites are numbered in the order in which the structure lists them.", "Wavevectors q are in the reciprocal axes of the conventional cell.", "The remaining notes are on the crystal's structure and ground state.", "r²SCAN+rVV10 puts Cu's and Ag's filled d levels too high, so such a compound's gap is typically 0.6 to 1.1 eV too narrow, and can close."], "structure": {"cell": {"a": 7.853, "b": 4.807, "c": 11.84, "beta": 116.46}, "sites": [["Cu", "4e", 0.1847, 0.1648, 0.2478], ["Se", "4e", 0.3002, -0.0008, 0.6543], ["Se", "4e", 0.4233, 0.6733, 0.8414], ["Br", "4e", 0.0999, 0.0855, 0.8928]], "relaxed_in": "r²SCAN+rVV10", "starting_structure": "a calculated one from the Materials Project"}, "values": {"conductivity_W_per_m_K": 1.1, "conductivity_by_axis_W_per_m_K": {"a": 1.5, "b": 1.2, "c": 0.68}, "principal_conductivities_W_per_m_K": [0.47, 1.2, 1.5], "isotopically_pure_conductivity_W_per_m_K": 1.1, "conductivity_in_100_nm_grains_W_per_m_K": 0.84, "conductivity_by_axis_within_one_100_nm_grain_W_per_m_K": {"a": 1.2, "b": 0.99, "c": 0.5}, "frequency_below_which_heat_is_carried_in_100_nm_grains_cm-1": {"50%": 31, "90%": 71}, "percent_of_heat_by_the_lowest_three_branches_in_100_nm_grains": 61, "lattice_thermal_diffusivity_mm2_per_s": 0.67, "isochoric_heat_capacity_MJ_per_m3_K": 1.59, "heat_carriers": {"median_free_path_nm": 17, "median_speed_km_per_s": 1.3, "median_lifetime_ps": 12, "percent_of_heat_capacity_that_carries_half_the_heat": 1.3}, "heat_carriers_along_the_best_direction": {"median_speed_km_per_s": 1.3, "median_lifetime_ps": 13, "percent_of_heat_capacity_that_carries_half_the_heat": 0.59}, "heat_carriers_along_the_worst_direction": {"median_speed_km_per_s": 0.83, "median_lifetime_ps": 19, "percent_of_heat_capacity_that_carries_half_the_heat": 0.27}, "frequency_below_which_heat_is_carried_cm-1": {"50%": 28, "90%": 62}, "percent_of_heat_by_frequency_cm-1": {"0 to 10": 6, "10 to 20": 22, "20 to 30": 28, "30 to 40": 18, "40 to 50": 12, "50 to 60": 3, "60 to 70": 2, "70 to 80": 2, "80 to 90": 1, "90 to 100": 1, "over 100": 4}, "percent_of_heat_by_branch": {"1": 22, "2": 23, "3": 22, "4": 6, "5": 9, "6": 3, "7 to 48": 15}, "modes_that_carry_the_most_heat": [{"branch": 3, "at": "q = (1/7, 0, 0)", "equivalent_wavevectors": 2, "frequency_cm-1": 22, "speed_km_per_s": 3.3, "lifetime_ps": 34, "percent_of_heat": 3.4}, {"branch": 3, "at": "q = (1/7, 0, −1/5)", "equivalent_wavevectors": 2, "frequency_cm-1": 23, "speed_km_per_s": 3.4, "lifetime_ps": 32, "percent_of_heat": 3.3}, {"branch": 3, "at": "q = (1/7, 1/13, −1/5)", "equivalent_wavevectors": 4, "frequency_cm-1": 28, "speed_km_per_s": 3.0, "lifetime_ps": 15, "percent_of_heat": 1.9}, {"branch": 3, "at": "q = (1/7, 1/13, 0)", "equivalent_wavevectors": 4, "frequency_cm-1": 28, "speed_km_per_s": 2.8, "lifetime_ps": 17, "percent_of_heat": 1.9}, {"branch": 2, "at": "q = (0, 0, 1/5)", "equivalent_wavevectors": 2, "frequency_cm-1": 8, "speed_km_per_s": 1.2, "lifetime_ps": 130, "percent_of_heat": 1.7}, {"branch": 2, "at": "q = (0, 1/13, 1/5)", "equivalent_wavevectors": 4, "frequency_cm-1": 14, "speed_km_per_s": 1.9, "lifetime_ps": 32, "percent_of_heat": 1.6}, {"branch": 3, "at": "q = (0, 1/13, 0)", "equivalent_wavevectors": 2, "frequency_cm-1": 13, "speed_km_per_s": 2.4, "lifetime_ps": 36, "percent_of_heat": 1.5}, {"branch": 3, "at": "q = (0, 0, 1/5)", "equivalent_wavevectors": 2, "frequency_cm-1": 14, "speed_km_per_s": 2.1, "lifetime_ps": 39, "percent_of_heat": 1.5}], "heat_capacity_weighted_anharmonic_linewidth_percent_of_frequency": 2.5, "that_linewidth_without_four_phonon_scattering_percent": 1.5, "cubic_forces_at_classical_thermal_displacements_percent_of_harmonic": 23, "four_phonon_percent_of_heat_carrying_phonons_scattering": 14, "tunnelling_percent_of_conductivity": 8}, "ground_state": {"method": "r²SCAN+rVV10", "program": "dft", "energy_above_hull_meV_per_atom": 0, "magnetic_order": "none"}, "notes_on_the_results": {"notes": ["The direction of the lowest principal value lies along the normal to a and b.", "The conductivity would be 18% higher without four-phonon scattering, and unchanged in the relaxation-time approximation.", "Our own correction for the longest sound waves, which phono3py's mesh samples poorly, gives 12% of the conductivity.", "The grains' walls are taken to scatter every phonon. The conductivity in grains includes 0.08 W/(m K) of tunnelling, which was calculated again with the walls' scattering added to the modes' widths. The values by axis within one grain include tunnelling.", "Tunnelling isn't calculated again for the mean values without four-phonon scattering and with one isotope of each element, but is held at 0.08 W/(m K).", "By the fitted force constants, the lowest optical mode at Γ is 26 cm⁻¹, moving the atoms mostly along b, with 55% of its kinetic energy on Se (33% on Se2 and 22% on Se1), 24% on Cu and 21% on Br; and the lowest mode of the waves that double the cell, at q = (0, 0, 1/2), is 15 cm⁻¹, with 54% of its kinetic energy on Se (28% on Se2 and 26% on Se1), 23% on Br and 23% on Cu. Under 40 cm⁻¹ the fit can be off by tens of cm⁻¹, and can hide a weak instability. A mode can be low because its atoms are heavy, so these shares needn't show which atom is held most loosely.", "A separate calculation of its harmonic spectrum, by frozen waves, found no imaginary mode at its own wavevectors."]}, "run_times": {"this_property": ["Drawing of randomly displaced supercells: 1 s on 4 vCPUs (Intel Xeon).", "r²SCAN+rVV10 single point, 90 runs: from 9 s (48 atoms, 8 k-points) to 1.7 min (80 atoms, 2×2×2 k-mesh) on 16 vCPUs, summing to 55 min.", "r²SCAN DFPT permittivity and Born charges with their ground state (16 atoms, 60 k-points, further k-points of its own for the field's response): 94 s on 16 vCPUs (Intel Xeon).", "phono3py and FourPhonon, phonon Boltzmann transport with three-phonon scattering and randomly sampled four-phonon processes, after a fit of force constants to given forces (16 atoms, 455 three-phonon q-points): 4.5 min on 16 vCPUs (AMD EPYC).", "Together these used 16 vCPU-hours."]}}